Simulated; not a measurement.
{"formula": "NbC2H6SeCl5", "space_group": "Cmc2_1", "property": "electric field gradients and quadrupole couplings", "method": {"name": "r²SCAN+rVV10", "program": "dft", "known_error": "In our tests on 74 crystals, 83 quadrupole couplings of various elements lay typically 10% from the measured ones, and within 25% four times in five, though small ones can be far off."}, "notes": ["The gradients are for atoms at rest. Vzz is the tensor's principal value of largest size. A coupling is the size of eQVzz/h, for the isotope's tabulated quadrupole moment Q (Stone, IAEA, INDC(NDS)-0833, 2021). A site's number counts its element's sites in the structure's order.", "Our tests had no ²H. Where water or a CH₃, NH₃ or NH₄ group turns, a measured coupling is an average, and can be far smaller."], "caution": "The crystal's structure or ground state is in some doubt; see the notes after the results.", "values": {"sites": {"Nb": {"Vzz_1e21_V_per_m2": 5.9, "asymmetry": 0.1, "isotope": "93Nb", "quadrupole_coupling_size_MHz": 45.6, "highest_NQR_line_MHz": 7.6}, "C": {"Vzz_1e21_V_per_m2": 3.33, "asymmetry": 0.02}, "H1": {"Vzz_1e21_V_per_m2": 2.78, "asymmetry": 0.03, "isotope": "2H", "quadrupole_coupling_size_MHz": 0.192, "highest_NQR_line_MHz": 0.145}, "H2": {"Vzz_1e21_V_per_m2": 2.79, "asymmetry": 0.03, "isotope": "2H", "quadrupole_coupling_size_MHz": 0.193, "highest_NQR_line_MHz": 0.146}, "H3": {"Vzz_1e21_V_per_m2": 2.84, "asymmetry": 0.04, "isotope": "2H", "quadrupole_coupling_size_MHz": 0.196, "highest_NQR_line_MHz": 0.149}, "Se": {"Vzz_1e21_V_per_m2": -37.7, "asymmetry": 0.61}, "Cl1": {"Vzz_1e21_V_per_m2": 6.01, "asymmetry": 0.12, "Vzz_axis": "towards a neighbouring Nb", "isotope": "35Cl", "quadrupole_coupling_size_MHz": 11.9, "highest_NQR_line_MHz": 5.95}, "Cl2": {"Vzz_1e21_V_per_m2": 7.44, "asymmetry": 0.37, "Vzz_axis": "at 13° to its shortest bond (to Nb)", "isotope": "35Cl", "quadrupole_coupling_size_MHz": 14.7, "highest_NQR_line_MHz": 7.51}, "Cl3": {"Vzz_1e21_V_per_m2": 7.7, "asymmetry": 0.72, "Vzz_axis": "at 15° to its shortest bond (to Nb)", "isotope": "35Cl", "quadrupole_coupling_size_MHz": 15.2, "highest_NQR_line_MHz": 8.23}, "Cl4": {"Vzz_1e21_V_per_m2": 8.15, "asymmetry": 0.49, "Vzz_axis": "at 19° to its shortest bond (to Nb)", "isotope": "35Cl", "quadrupole_coupling_size_MHz": 16.1, "highest_NQR_line_MHz": 8.36}}}, "structure": {"cell": {"a": 7.983, "b": 11.837, "c": 10.752}, "sites": [["Nb", "4a", 0, 0.2058, 0], ["C", "8b", 0.1804, 0.4459, 0.1946], ["H", "8b", 0.1637, 0.3787, 0.2625], ["H", "8b", 0.1724, 0.4709, 0.7372], ["H", "8b", 0.2019, 0.0638, 0.645], ["Se", "4a", 0, 0.4361, 0.0731], ["Cl", "4a", 0, 0.017, 0.9468], ["Cl", "4a", 0, 0.1744, 0.2142], ["Cl", "4a", 0, 0.2773, 0.7966], ["Cl", "8b", 0.211, 0.2678, 0.5038]], "relaxed_in": "r²SCAN+rVV10", "starting_structure": "a measured one from the Crystallography Open Database"}, "ground_state": {"method": "r²SCAN+rVV10", "program": "dft", "energy_above_hull_meV_per_atom": 20, "magnetic_order": "none"}, "notes_on_the_results": {"notes": ["By Löwdin's projections, Cl2's p orbital along the axis of Vzz holds 1.69 electrons, and the two across it 1.82 each on average; Cl3's p orbital along the axis of Vzz holds 1.69 electrons, and the two across it 1.83 each on average; Cl4's p orbital along the axis of Vzz holds 1.68 electrons, and the two across it 1.82 each on average. These counts move charge from anions to cations, so they compare only between sites with like neighbours, and to about 0.03 electron. In our tests an imbalance of under 0.2 electron followed the gradient poorly.", "The remaining notes are on the crystal's structure and ground state.", "In our tests on crystals of molecules, so narrow a gap in r²SCAN+rVV10 was typically 25 to 40% narrower than HSE06's."]}, "run_times": {"this_property": ["r²SCAN+rVV10 single point with electric field gradients (30 atoms, 96 k-points): 19 s on 16 vCPUs (AMD EPYC).", "r²SCAN+rVV10 single point (30 atoms, 96 k-points): 25 s on 16 vCPUs (AMD EPYC).", "Together these used 12 vCPU-minutes."]}}